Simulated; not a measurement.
{"step": "SiHCl3* → SiCl3* + H*", "covered_by": "Si*, 20 in the cell, or 12.6 a nm²", "face": "MnP-type RhSi(011)", "about": "Part of a network of reactions for the thermal atomic layer deposition of RhSi on itself. The slab was cut from the crystal at rev-vdW-DF2's lattice (a = 5.570, b = 3.107, c = 6.393 Å), and is 7.0 Å thick, with its lowest 50% of atoms held and Si outermost. In rev-vdW-DF2 it had the lowest surface energy of 38 endings of 9 low-index faces that aren't polar, each in its smallest cell, at chemical potentials midway between those of the film's equilibria with its two neighbouring solids. In rev-vdW-DF2's tests of this slab with Cl, CO and an adatom, a finer k-mesh than the energies' moved an energy of adsorption by up to 0.02 eV (1.2%), and more held layers by 0.05 eV (3.8%), where the percentages are of those energies' mean size. The film is taken to be this form of the crystal, though it may grow in another, or be amorphous.", "method": "Plane-wave PAW DFT in our DFT code. rev-vdW-DF2 made the structures and vibrations, from starts that learned potentials proposed, and r²SCAN+rVV10, optB88-vdW and RPBE are single points on those structures. optB88-vdW is close kin to rev-vdW-DF2, so their agreement shows little. RPBE has no dispersion, so it binds large fragments too weakly, to the slab and to each other. A star marks what is adsorbed. Energies are electronic, with no zero-point energy unless they say so. PET-MAD ran with D3 dispersion. The slab is Rh48Si48, with its lowest 48 atoms held, in a cell of 1.58 nm² by 25 Å, with a dipole correction. Its k-mesh is 2×2 shifted for structures and 2×2 shifted for energies, which are extrapolated from a Gaussian smearing of 0.2 eV. Each energy had a search for lower electronic states. rev-vdW-DF2's also tested for a magnet, and the other methods have spin only where it found one. In a bond or a structure the slab's atoms are marked (s) and the layer's (l), and z is from the slab's highest atom under the layer alone. Atoms count as bonded within 1.22 times the sum of their covalent radii plus 0.1 Å, and hollows of different stacking aren't told apart. Wavenumbers are with the slab held still, so by the reduced mass the stretch of a bond to one of its atoms is too low, by up to about half where that atom is much the lighter. The layer is held still too, so the stretch of a heavy atom's bond to one of its light atoms can be several times too low. The layer serves as the surface. Its atoms stay near their places in the lowest arrangement found in which all touch the slab, and none of the slab's moves by over about 1.8 Å. Each energy is taken against that layer alone. Whatever the equation names is added to the whole layer. Whether such a layer would form, or last at a process's temperature, isn't tested here. Each reactant and product is at its lowest found, in a cell of its own with the whole layer. But SiHCl3* was sought by landing the free molecule, so a lower form may lie behind a barrier. A path may pass through such a form, and the values still count from the given one.", "the_layer_alone_in_rev-vdW-DF2": {"copies_by_their_bonds": {"Si to 2 Rh and 1 Si": 8, "Si to 1 Rh and 1 Si": 7, "Si to 1 Si": 3, "Si to 2 Rh": 1, "Si to 1 Rh and 2 Si": 1}, "contacts_of_bonding_length_between_copies": {"Si–Si": 27}}, "search": "The learned potential PET-MAD began 18 scans and 40 guesses with the bonds half made, and refined the lowest. DFT tried 2 of its lowest paths, and a lower one may exist. Moves between sites are taken to be faster than the step.", "known_errors": ["Against 15 barriers of small molecules on Ru, Rh, Ir and NiAl, derived from measurements (three are those of functionals that match molecular beams, one of them RPBE), the mean absolute error was 0.41 eV (46% of the mean size) in rev-vdW-DF2, 0.50 (55%) in r²SCAN+rVV10, 0.35 (39%) in optB88-vdW and 0.16 (18%) in RPBE. On average rev-vdW-DF2 put the 7 from the gas 0.56 eV (77%) too low, the 5 splittings on the surface 0.29 eV (31%) too low and the 3 recombinations 0.28 eV (22%) too high. In rev-vdW-DF2, 29 differences between them of over 0.2 eV (0.87 on average) were 58% off, and 86% had the right sign. So rev-vdW-DF2 missed our pass mark (0.2 eV and 25%, with differences under 50% off and 85% right in sign). RPBE met it. Trends between faces are barely tested. No measured case had a halogen, a precursor or a large ligand, or was on Mo or a silicide.", "That check is of clean faces. Among spectators only two values were checked, water's binding among O on Ru and CO's barrier to burning among O on Rh (with 0.44 of a layer, against the measured 0.5), and the mean absolute error was 0.18 eV (20% of the mean size) in rev-vdW-DF2, 0.33 (37%) in r²SCAN+rVV10, 0.18 (21%) in optB88-vdW and 0.27 (30%) in RPBE. These are too few for a pass.", "A lower arrangement may exist. A fragment that is no step's reactant has seldom had such a start.", "Of 161 random states and tops on covered faces, a search twice as long from another seed found one lower by over 0.1 eV for 29 (18%), by 1.12 eV at most, and only a higher one for 25. It found one for 1 of the 2 that had none.", "In 14 random cases with no spin in the narrower cells, VASP's r²SCAN+rVV10 gave the saddles' heights over their two ends within 0.008 eV of this program's on average (1.0% of their mean size), and 0.04 eV at worst."], "outcome": "The top is a saddle that was converged on DFT's forces, with a negative curvature along its mode. DFT relaxations from its two sides gave the structures before and after it. Those could stop at 0.05 eV/Å, so either may be a shelf and no true minimum.", "top_above_the_reactants_eV": {"covered": {"rev-vdW-DF2": 0.35, "r²SCAN+rVV10": 0.35, "optB88-vdW": 0.39, "RPBE": 0.5, "range": "0.15 eV, 38% of their mean size (0.04 eV without RPBE)"}, "clean": {"rev-vdW-DF2": 0.04, "r²SCAN+rVV10": 0.04, "optB88-vdW": 0.08, "RPBE": 0.14}}, "top_above_the_free_molecule_eV": {"covered": {"rev-vdW-DF2": -0.09, "r²SCAN+rVV10": -0.1, "optB88-vdW": -0.15, "RPBE": 0.75, "range": "0.90 eV, 330% of their mean size (0.06 eV without RPBE)", "signs": "differ, but only by RPBE's"}, "clean": {"rev-vdW-DF2": -0.46, "r²SCAN+rVV10": -0.51, "optB88-vdW": -0.5, "RPBE": 0.37}}, "rise_of_the_top_from_the_clean_face_eV": {"rev-vdW-DF2": 0.37, "r²SCAN+rVV10": 0.41, "optB88-vdW": 0.35, "RPBE": 0.37, "range": "0.06 eV, 16% of their mean size (0.06 eV without RPBE)", "signs": "agree"}, "rates": {"about": "By transition-state theory, at kT/h over the highest in free energy of the top and the two sides, with no tunnelling, diffusion or count of equivalent paths. Where two fragments meet, a constant is per site, and is to be multiplied by both coverages. The adsorbate's atoms vibrate harmonically on a rigid slab, with imaginary modes and those under 50 cm⁻¹ raised to that, which understates the entropy of what is loosely bound. They leave out the layer's own vibrations and the entropy of its arrangements. The products apart have no energy here, so no rise to them is counted.", "°C": [200, 300, 400], "forward": {"rev-vdW-DF2_zero_point_change_to_the_top_eV": -0.07, "rev-vdW-DF2_prefactor_over_the_top_at_300_°C_per_s": "7.1e+11", "log10_rate_constant_per_s": {"rev-vdW-DF2": [8.9, 9.4, 9.8], "r²SCAN+rVV10": [8.9, 9.5, 9.8], "optB88-vdW": [8.4, 9.1, 9.5], "RPBE": [7.3, 8.1, 8.7], "range": [1.6, 1.4, 1.1], "range_without_RPBE": [0.5, 0.4, 0.3]}}, "from_the_gas": {"about": "Of an ideal gas that is trapped at every collision, and then either leaves or takes this step, on 15 sites a nm².", "collisions_per_site_and_s_at_10_Pa": [6900.0, 6300.0, 5800.0], "log10_chance_per_collision": {"rev-vdW-DF2": [-2.9, -3.0, -3.0], "r²SCAN+rVV10": [-2.8, -2.9, -2.9], "optB88-vdW": [-2.2, -2.4, -2.5], "RPBE": [-11.8, -10.3, -9.3], "range": [9.6, 7.9, 6.8], "range_without_RPBE": [0.7, 0.6, 0.5]}}}, "in_rev-vdW-DF2": {"apart": {"SiHCl3*": "no bond to the slab", "H*": "H to 1 Si"}, "along_the_path": {"before": {"eV_against_the_top_on_the_structures_mesh": -0.36, "parting_Si2–H3_Å": 1.48, "bonded": "no bond to the slab"}, "top": {"eV_against_the_top_on_the_structures_mesh": 0.0, "parting_Si2–H3_Å": 1.6, "bonded": "Si to 1 Si; H to 1 Si"}, "after": {"eV_against_the_top_on_the_structures_mesh": -0.61, "parting_Si2–H3_Å": 2.84, "bonded": "Si to 1 Si; H to 1 Si"}}, "at_the_top": {"bonds_to_the_slab_Å": {"Si2–Si(l)": [2.78], "H3–Si(l)": [1.82]}, "own_bonds_Å": {"Cl1–Si2": 2.07, "Si2–H3": 1.6, "Si2–Cl4": 2.09, "Si2–Cl5": 2.09}, "bader_charge_e": -0.31, "bader_charges_e": {"Cl1": -0.73, "Si2": 2.42, "H3": -0.55, "Cl4": -0.73, "Cl5": -0.72}, "work_function_eV": {"the_layer_alone": 4.66, "with_it": 4.94}, "wavenumbers_cm-1": "109i 19 28 44 81 107 143 177 222 359 488 523 572 801 1336", "structure_Å": "Cl1 0.00 0.00 4.72; Si2 0.59 -1.72 3.74; H3 -0.14 -1.82 2.32; Cl4 -0.61 -3.23 4.55; Cl5 2.49 -2.32 4.35; Si(l) 2.00 -0.48 1.68; Si(l) -1.31 -1.34 1.01"}}, "notes": ["SiHCl3* is bound differently on the clean face (H to 1 Rh), so the two faces' values are of unlike states.", "SiHCl3* is taken as it lands from the gas, with no full bond from its Si to the slab. A form with one may be much lower, and may be the one in which it lands on another face.", "In RPBE the reactant lies above the free molecule at this structure, so barriers and rates from that state mean little there."], "run_times": ["a search for a fragment's layers with the learned potential PET-MAD (132 atoms): 6,828 s on 16 vCPUs (AMD EPYC).", "anneals by molecular dynamics, and relaxations with a learned potential, and not DFT (116 atoms): 104 s on one shared H100.", "relaxations with a learned potential, and not DFT (116 atoms): 1 s on one shared H100.", "rev-vdW-DF2 relaxation of a slab in our DFT code, 4 runs (116 atoms): 104 to 206 s each on 16 vCPUs (AMD EPYC).", "rev-vdW-DF2 single point on a slab in our DFT code, with a search for lower electronic states, 4 runs (116 to 121 atoms): 42 to 351 s each on 16 vCPUs (AMD EPYC, Intel Xeon).", "a search for a fragment's poses with the learned potential PET-MAD (121 atoms): 467 s on 16 vCPUs (AMD EPYC).", "a search for a step's saddles with the learned potential PET-MAD (121 atoms): 2,622 s on 16 vCPUs (Intel Xeon).", "rev-vdW-DF2 search for a saddle and its ends in our DFT code, with the learned potential PET-MAD choosing the steps (121 atoms): 1,225 s on 16 vCPUs (Intel Xeon).", "r²SCAN+rVV10 single point on a slab in our DFT code, with a search for lower electronic states, 2 runs (116 to 121 atoms): 243 to 323 s each on 16 vCPUs (AMD EPYC, Intel Xeon).", "optB88-vdW single point on a slab in our DFT code, with a search for lower electronic states, 2 runs (116 to 121 atoms): 36 to 49 s each on 16 vCPUs (AMD EPYC).", "RPBE single point on a slab in our DFT code, with a search for lower electronic states, 2 runs (116 to 121 atoms): 26 to 36 s each on 16 vCPUs (AMD EPYC).", "rev-vdW-DF2 force constants of an adsorbate by finite differences in our DFT code (121 atoms): 1,173 s on 16 vCPUs (Intel Xeon)."]}